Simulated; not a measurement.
{"formula": "YRh5Sn2", "space_group": "Immm", "property": "Mössbauer parameters", "of": {"nucleus": "119Sn"}, "method": {"name": "r²SCAN", "program": "dft", "known_error": "In our tests its isomer shifts missed 27 measured ones by 0.12 mm/s on average, and its splittings were typically a quarter off, and too large for tin(II)."}, "notes": ["The parameters are for atoms at rest. Velocities are for the γ ray of 23.87 keV. The splitting has the sign of eQVzz, for the excited level's tabulated quadrupole moment Q of −132 mb (Stone, IAEA, INDC(NDS)-0833, 2021).", "The hyperfine field rests on the calculated magnetic order, leaves out its orbital and dipolar parts, and isn't given as a value. At Sb in Pd₂MnSb it was 15% too large (Phys. Rev. C 13, OSTI 7362589).", "The isomer shift is against CaSnO₃ or SnO₂, from the density at the nucleus by a straight line that is fitted to the measured shifts of 27 sites. How well it ranks similar crystals hasn't been tested.", "Spin–orbit coupling is left out, which can move the gradients at and beside Sn. In our tests it moved some heavy elements' by next to nothing, and Bi's in Bi₂Se₃ by over half.", "The gradients are those of the magnetic state, whose order, uneven filling of the orbitals or slight distortion can give a site a gradient or an asymmetry that the structure's symmetry forbids.", "The remaining notes are on the crystal's structure and ground state.", "The magnetic orders were compared without spin–orbit coupling, which is strong on Rh, and can change which is lowest."], "caution": "The crystal's structure or ground state is in some doubt; see the notes after the results.", "structure": {"cell": {"a": 4.077, "b": 5.942, "c": 11.958}, "sites": [["Y", "2a", 0, 0, 0], ["Rh", "2d", 0.5, 0, 0.5], ["Rh", "8l", 0, 0.2271, 0.3845], ["Sn", "4j", 0.5, 0, 0.2822]], "relaxed_in": "r²SCAN", "starting_structure": "a guess, made by putting other elements into a known structure and scaling its cell"}, "values": {"sites": {"Sn": {"isomer_shift_mm_per_s": 1.69, "quadrupole_splitting_mm_per_s": 1.12, "Vzz_1e21_V_per_m2": -12.9, "asymmetry": 0.56, "Vzz_axis": "along c (towards a neighbouring Rh)", "contact_hyperfine_field_T": null}}}, "ground_state": {"method": "r²SCAN", "program": "dft", "energy_above_hull_meV_per_atom": 136, "magnetic_order": "ferromagnetic", "kind_of_order_is_decided_in_this_method": false}, "notes_on_the_results": {"notes": ["At Sn the calculation gives a contact hyperfine field of −1.3 T, counted as positive along the crystal's net spin moment.", "By Löwdin's projections, Sn's valence shell holds 1.38 s and 2.55 p electrons, of which the p orbital along the axis of Vzz holds 0.91 electrons, and the two across it 0.82 each on average. These counts move charge from anions to cations, so they compare only between sites with like neighbours, and to about 0.03 electron. In our tests an imbalance of under 0.2 electron followed the gradient poorly. In a few test crystals an s electron was worth about +3.6 mm/s of shift, and a p electron −0.4.", "The remaining notes are on the crystal's structure and ground state.", "The crystal's relaxation moved far from the starting structure.", "The magnetic order is undecided, since the lowest states are too close to rank with confidence. DFT often gives a metal weak moments that the real one lacks, so this one's may not be real."]}, "run_times": {"this_property": ["r²SCAN single point with electric field gradients, 2 runs (8 atoms, spin-polarised): 55 s (1,280 k-points) and 93 s (2,880 k-points) on 16 vCPUs (AMD EPYC).", "r²SCAN single point (8 atoms, 648 k-points, spin-polarised): 30 s on 16 vCPUs (AMD EPYC).", "Together these used 47 vCPU-minutes."]}}